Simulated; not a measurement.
{"formula": "Fe8Co2Rh", "space_group": "C2/m", "property": "Bader charges", "method": {"name": "r²SCAN, with Bader's analysis of the density", "program": "our DFT code", "known_error": "In our tests on over 100 crystals, our DFT code's and VASP's mean charges of an element differed by 0.01 e in the median, and by about 0.3 e at most, in perchlorates, where our DFT code's match a calculation with all the electrons."}, "notes": ["Sites are numbered by element in the order of the structure's list, and are given only where an element's atoms differ by 0.05 e or more.", "A Bader charge is not an oxidation state: in a salt it's usually smaller, and in an alloy it also counts how the atoms share the space.", "Our own script averages the atoms' charges, and gives any maximum of the density on a bond between two like atoms of a non-metal or metalloid to those atoms.", "Electrons between the atoms, as in an electride, count as an atom's unless the density has a maximum there.", "The remaining notes are on the crystal's structure and ground state.", "r²SCAN puts the magnetic metals Cr, Fe and Co too low in energy beside many of their compounds, so one that has been made can seem unstable, most of all where that element is among its competing phases.", "r²SCAN can give a metal moments that are too large, or that the real one lacks, and can choose the wrong order."], "caution": "The crystal's structure or ground state is in some doubt; see the notes after the results.", "structure": {"cell": {"a": 14.678, "b": 2.871, "c": 6.438, "beta": 105.36}, "sites": [["Fe", "4i", 0.0937, 0, 0.4561], ["Fe", "4i", 0.1834, 0, 0.903], ["Fe", "4i", 0.3586, 0, 0.8143], ["Fe", "4i", 0.4537, 0, 0.28], ["Co", "4i", 0.2726, 0, 0.3657], ["Rh", "2a", 0, 0, 0]], "relaxed_in": "r²SCAN", "starting_structure": "a calculated one from the Alexandria database"}, "values": {"mean_charges_e": {"Fe": 0.15, "Co": -0.2, "Rh": -0.79}, "charges_of_unlike_sites_e": {"Fe1": 0.08, "Fe2": 0.1, "Fe3": 0.23, "Fe4": 0.18}, "mean_basin_volumes_Å3": {"Fe": 11.4, "Co": 11.9, "Rh": 16.1}}, "ground_state": {"method": "r²SCAN", "program": "our DFT code", "energy_above_hull_meV_per_atom": 24, "magnetic_order": "ferromagnetic"}, "notes_on_the_results": {"notes": ["The remaining notes are on the crystal's structure and ground state.", "The ground state leaves out spin–orbit coupling, which is strong on Rh, and can change or remove the moments, and with them the order and any gap."]}, "run_times": {"this_property": ["Our DFT code, r²SCAN single point with Bader charges (11 atoms, 756 k-points, spin-polarised): 85 s on 16 vCPUs (AMD EPYC)."]}}